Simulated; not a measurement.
{"formula": "Li2CaBr4", "space_group": "C2/m", "property": "band gap", "method": {"name": "HSE06, without phonons or spin–orbit coupling, but for the values that name the coupling", "program": "dft"}, "values": {"band_gap_eV": 5.92, "gap_type": "direct", "valence_top_at": "Γ", "conduction_bottom_at": "Γ", "least_direct_gap_eV": 5.92, "band_gap_with_spin_orbit_eV": 5.83}, "structure": {"cell": {"a": 13.595, "b": 4.269, "c": 6.922, "beta": 105.65}, "sites": [["Li", "4i", 0.3167, 0, 0.3928], ["Ca", "2a", 0, 0, 0], ["Br", "4i", 0.1291, 0, 0.4097], ["Br", "4i", 0.3751, 0, 0.0826]], "relaxed_in": "r²SCAN+rVV10", "starting_structure": "a calculated one from the Alexandria database"}, "ground_state": {"method": "r²SCAN+rVV10", "program": "dft", "energy_above_hull_meV_per_atom": 21, "band_gap_eV": 5.33, "magnetic_order": "none"}, "notes_on_the_results": {"notes": ["The gap with spin–orbit coupling is HSE06's, less the 0.09 eV that the coupling takes from the gap in r²SCAN on this structure."], "on_the_method": {"known_error": "In our tests on ten ionic halides to which it gave 4 to 6 eV, HSE06 was 1.1 to 2.6 eV narrower than the measured band gap."}}, "run_times": {"this_property": ["HSE06 single point with band energies (7 atoms, 36 k-points, bands at 4 k-points): 9 s on 16 vCPUs (Intel Xeon).", "r²SCAN single point, 2 runs (7 atoms): 3 s (72 k-points) and 5 s (225 k-points) on 4 vCPUs (AMD EPYC).", "r²SCAN single point with band energies, 2 runs (7 atoms, 72 k-points): 6 s (bands at 26 k-points) and 8 s (bands at 108 k-points) on 4 vCPUs (AMD EPYC).", "r²SCAN+SOC single point with band energies (7 atoms, 72 k-points, with a search for the band edges over many further k-points): 4 s on 16 vCPUs (AMD EPYC).", "Together these used 4.9 vCPU-minutes.", "Of these, the runs added for a study of the band edges with spin–orbit coupling (methods run: r²SCAN, r²SCAN+SOC) used 2.5 vCPU-minutes.", "A calculation may also rest on runs that weren't added for it."]}}